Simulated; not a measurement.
{"formula": "TiCuIn", "space_group": "Cmcm", "property": "a calculation that gave no result", "of": {"calculation": "magnetocrystalline anisotropy", "settings": {"functional": "r2SCAN", "self-consistent": false}}, "method": {"name": "magnetocrystalline anisotropy, for the crystal as relaxed in r²SCAN", "program": "dft"}, "caution": "The crystal's structure or ground state is in some doubt; see the notes after the results.", "structure": {"cell": {"a": 4.271, "b": 10.818, "c": 4.254}, "sites": [["Ti", "4c", 0, 0.0958, 0.25], ["Cu", "4c", 0, 0.7541, 0.25], ["In", "4c", 0, 0.3998, 0.25]], "relaxed_in": "r²SCAN", "starting_structure": "a calculated one from the Open Quantum Materials Database"}, "ground_state": {"method": "r²SCAN", "program": "dft", "energy_above_hull_meV_per_atom": 43, "magnetic_order": "antiferromagnetic", "kind_of_order_is_decided_in_this_method": false}, "notes_on_the_results": {"notes": ["The anisotropy is not settled, since the spins' response to spin–orbit coupling could not be solved.", "The remaining notes are on the crystal's structure and ground state.", "The magnetic order is undecided, since the lowest states are too close to rank with confidence. DFT often gives a metal weak moments that the real one lacks, so this one's may not be real."]}, "run_times": {"this_calculation": ["r²SCAN single point with force-theorem magnetic anisotropy, stopped by an error (12 atoms, 200 k-points, spin-polarised): 71 s on 16 vCPUs (AMD EPYC)."]}}